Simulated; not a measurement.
{"formula": "Ni7PtAs2", "space_group": "I4/mmm", "property": "relaxed structure and formation energy", "method": {"name": "r²SCAN", "program": "dft", "known_error": "On magnetic metals in our tests, it missed measured formation enthalpies by 0.08 eV per atom and volumes by 2% on average. Its competing phases and elements may have used any of our builds. Put on one zero, their energies agreed within 0.13 meV per atom in nine of ten, but about one magnetic run in fifty ended in another state."}, "notes": ["A learned potential took the relaxation's first steps, and DFT finished it. No distortion of lower symmetry was looked for, except any that an order of spins or orbitals brings, so the crystal may be unstable against one.", "The values with spin–orbit coupling rest on a further run, with no atom moved and the spins started along c. All the others leave it out.", "The hull is built from a list of measured and predicted phases of these elements, in the same method. Most of those were relaxed by a learned potential and then loosely by DFT, which in a few left the potential's cell as it was.", "In our tests the cohesive energies of 22 transition metals missed by 0.4 eV per atom on average, and a compound carries its elements' errors in proportion.", "The states at the Fermi level are averaged over about 0.1 eV.", "A label such as Ni1 counts that element's sites, in the structure's order.", "The formation energy is relative to ferromagnetic fcc Ni, fcc Pt and black As (not its usual form).", "Our list of phases has no other structure of this formula, so none was compared.", "r²SCAN can give a metal moments that are too large, or that the real one lacks, and can choose the wrong order."], "structure": {"cell": {"a": 3.638, "c": 19.066}, "sites": [["Ni", "2a", 0, 0, 0], ["Ni", "4d", 0, 0.5, 0.25], ["Ni", "8g", 0, 0.5, 0.0961], ["Pt", "2b", 0, 0, 0.5], ["As", "4e", 0, 0, 0.1717]], "relaxed_in": "r²SCAN", "before_relaxation": {"source": "a calculated one from the Alexandria database", "space_group": "I4/mmm", "cell": {"a": 3.667, "c": 19.382}, "sites": [["Ni", "2a", 0, 0, 0], ["Ni", "4d", 0, 0.5, 0.25], ["Ni", "8g", 0, 0.5, 0.0958], ["Pt", "2b", 0, 0, 0.5], ["As", "4e", 0, 0, 0.1717]]}}, "values": {"formation_energy_eV_per_atom": -0.121, "energy_above_hull_meV_per_atom": 66, "cohesive_energy_eV_per_atom": 4.52, "band_gap_eV": 0.0, "states_at_fermi_level_per_eV_per_atom": 0.75, "unenhanced_sommerfeld_coefficient_mJ_per_K2_per_mol_of_atoms": 1.76, "density_g_per_cm3": 9.95, "volume_Å3_per_atom": 12.62, "magnetic_order": "antiferromagnetic", "kind_of_order_is_decided_in_this_method": true, "net_moment_μB_per_formula_unit": 0.0, "formation_energy_with_spin_orbit_eV_per_atom": -0.124, "band_gap_with_spin_orbit_eV": 0.0, "states_at_fermi_level_with_spin_orbit_per_eV_per_atom": 0.85, "dimensions_of_bonding": 3, "is_polar": false, "nearest_neighbours_Å": {"Ni–As": 2.32, "Ni–Pt": 2.57}, "neighbours": {"Ni1": "4 Pt at 2.57 Å and 8 Ni at 2.58 Å [cuboctahedron]", "Ni2": "4 As at 2.35 Å and 6 Ni (4 at 2.57 and 2 at 2.93 Å) [NiAs₄ tetrahedron, angles 101 to 114°]", "Ni3": "2 As at 2.32 Å (103° apart), 7 Ni (4 at 2.57, 2 at 2.58 and 1 at 2.93 Å) and 2 Pt at 2.58 Å", "Pt": "12 Ni (4 at 2.57 and 8 at 2.58 Å) [cuboctahedron]", "As": "8 Ni (4 at 2.32 and 4 at 2.35 Å) [AsNi₈ cube]"}, "shortest_distances_of_other_pairs_Å": {"Pt–Pt": 3.64}, "lowest_mixture_of_other_formulas": [{"formula": "Ni12As5", "space_group": "I4/m", "share_of_atoms": 0.61, "formation_energy_eV_per_atom": -0.224, "structure_is_by_analogy": true}, {"formula": "Ni3Pt", "space_group": "Pm-3m", "share_of_atoms": 0.359, "formation_energy_eV_per_atom": -0.09, "structure_is_from": "the Materials Project"}, {"formula": "PtAs2", "space_group": "Pa-3", "share_of_atoms": 0.031, "formation_energy_eV_per_atom": -0.592, "structure_is_from": "the Materials Project"}], "energy_above_that_mixture_meV_per_atom": 66}, "notes_on_the_results": {"notes": ["Through its 4 As, Ni2 shares edges with 6 Ni, and corners with 16 Ni (Ni–As–Ni 101 to 179°). Through its 2 As, Ni3 shares an edge with 1 Ni, and corners with 12 Ni (Ni–As–Ni 67 to 179°). That count leaves out Pt.", "Spin–orbit coupling takes its largest spin moment from 0.56 to 0.22 μB."]}, "run_times": {"relaxation_and_ground_state": ["The learned potential PET-OMat, first guess at the structure, which DFT may not use (10 atoms): 8 s on 4 vCPUs (Intel Xeon).", "r²SCAN single point, 7 runs (10 atoms): from 16 s (400 k-points, light settings) to 39 s (392 k-points, spin-polarised, light settings) on 4 vCPUs (Intel Xeon), summing to 3.5 min.", "r²SCAN single point, 8 runs (spin-polarised): from 25 s (10 atoms, 800 k-points) to 2.4 min (20 atoms, 400 k-points) on 16 vCPUs (Intel Xeon), summing to 8.0 min.", "r²SCAN relaxation, 3 runs (spin-polarised): from 43 s (10 atoms, 288 k-points, 7 steps) to 94 s (20 atoms, 160 k-points, 5 steps) on 16 vCPUs (Intel Xeon), summing to 3.0 min.", "r²SCAN single point with band energies (20 atoms, 400 k-points, bands at 254 k-points, spin-polarised): 4.8 min on 16 vCPUs (Intel Xeon).", "r²SCAN single point with density of states (20 atoms, 80 k-points, 640-point k-mesh for the density of states, spin-polarised): 1.7 min on 16 vCPUs (Intel Xeon).", "r²SCAN+SOC single point with density of states (20 atoms, 80 k-points, 640-point k-mesh for the density of states): 10 min on 16 vCPUs (Intel Xeon).", "Together these used 7.7 vCPU-hours."]}}